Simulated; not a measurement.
{"formula": "BaPb2O2Te", "space_group": "P2_1/m", "property": "Bader charges", "method": {"name": "r²SCAN+rVV10, with Bader's analysis of the density", "program": "our DFT code", "known_error": "In our tests on over 100 crystals, our DFT code's and VASP's mean charges of an element differed by 0.01 e in the median, and by about 0.3 e at most, in perchlorates, where our DFT code's match a calculation with all the electrons."}, "notes": ["A Bader charge is not an oxidation state: in a salt it's usually smaller, and in an alloy it also counts how the atoms share the space.", "Our own script averages the atoms' charges, and gives any maximum of the density on a bond between two like atoms of a non-metal or metalloid to those atoms.", "The values leave out spin–orbit coupling.", "The remaining notes are on the crystal's structure and ground state.", "Without spin–orbit coupling, the gap in r²SCAN+rVV10 of a compound of Pb, Bi or Po can be far wider than the real one, as it is in PbTe and Bi₂Te₃.", "With spin–orbit coupling a gap in r²SCAN+rVV10 is usually too narrow, so it needn't be nearer the real one than the gap without."], "values": {"mean_charges_e": {"Ba": 1.52, "Pb": 1.02, "O": -1.28, "Te": -1.0}, "mean_basin_volumes_Å3": {"Ba": 25.9, "Pb": 27.3, "O": 15.3, "Te": 46.1}}, "structure": {"cell": {"a": 7.208, "b": 6.157, "c": 7.301, "beta": 103.8}, "sites": [["Ba", "2e", 0.1696, 0.25, 0.435], ["Pb", "2e", 0.0929, 0.25, 0.9129], ["Pb", "2e", 0.6395, 0.25, 0.1919], ["O", "4f", 0.1306, 0.5039, 0.7144], ["Te", "2e", 0.6552, 0.25, 0.7606]], "relaxed_in": "r²SCAN+rVV10", "starting_structure": "a calculated one from the Alexandria database"}, "ground_state": {"method": "r²SCAN+rVV10", "program": "our DFT code", "energy_above_hull_meV_per_atom": 0, "magnetic_order": "none"}, "run_times": {"this_property": ["Our DFT code, r²SCAN+rVV10 single point with Bader charges (12 atoms, 120 k-points): 19 s on 16 vCPUs (Intel Xeon)."]}}